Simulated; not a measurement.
{"formula": "CaAu2Ga5", "space_group": "Immm", "property": "optical response and colour of a metal", "method": {"name": "r²SCAN", "program": "dft", "known_error": "In our tests on 21 metals, its reflectance near 633 nm missed the measured one by 4 percentage points in the median, but by 19 to 28 in copper, TiN and AuAl₂, and in an earlier test by 38 in VN."}, "notes": ["The spectrum is that of independent particles, without local fields or spin–orbit coupling. The free electrons' damping isn't calculated, but taken as 0.1 eV. The transitions between bands are smeared by 0.1 eV, and their lifetimes, which would smooth peaks and dips, are left out.", "A reflectance is a flat surface's at normal incidence, and the colour is that of its mirror reflection in daylight. They and ε are means over polarisations. The film is free-standing and has that mean ε, and the sunlight is AM1.5G. The sphere is far smaller than the wavelength, and a value for a range is a mean over photon energy.", "r²SCAN puts the filled d bands of Au too high, so any transitions from them begin too low, in a true metal by some tenths of an eV.", "The lowest plasmon is taken as the first energy at which ε₁ rises through zero with an ε₂ under 2, or under 5 if that zero is sharp. The strongest peak of energy loss can lie far higher. Over 8 eV ε₁ often grazes zero, so the plasmon can be many eV wide, and another zero could have counted. Its energy hasn't been tested against measurement."], "structure": {"cell": {"a": 4.065, "b": 7.483, "c": 10.048}, "sites": [["Ca", "2a", 0, 0, 0], ["Au", "4j", 0.5, 0, 0.2404], ["Ga", "2d", 0.5, 0, 0.5], ["Ga", "8l", 0, 0.1891, 0.364]], "relaxed_in": "r²SCAN", "starting_structure": "a calculated one from the Alexandria database"}, "values": {"unscreened_plasma_energy_of_free_electrons_eV": 5.4, "least_unscreened_plasma_energy_over_polarisations_eV": 4.96, "polarisation_of_plasmon_and_onset": "along a", "lowest_plasmon_eV": 13.73, "interband_onset_eV": null, "reflectance_percent": {"450 nm": 67, "550 nm": 69, "633 nm": 69, "650 nm": 69}, "permittivity_at_633_nm": {"ε1": -12, "ε2": 31}, "interband_ε2": {"0.5 eV": 78, "0.75 eV": 46, "1 eV": 46, "1.25 eV": 38, "1.5 eV": 46, "2 eV": 30, "3 eV": 15, "5 eV": 4.1}, "plasmonic_quality_−ε1/ε2_at_633_nm": 0.4, "colour_CIELAB": {"L*": 86, "a*": 0, "b*": 1, "C*": 1}, "sunlight_absorbed_by_an_opaque_piece_percent": 31, "daylight_through_a_10_nm_film_percent": 15, "width_of_hyperbolic_range_eV": 0.0, "absorption_of_a_small_sphere_in_water_um2_per_um3": {"400 to 700 nm": 11, "700 to 1350 nm": 3.3}, "mean_interband_ε2_from_800_to_2500_nm": 47}, "ground_state": {"method": "r²SCAN", "program": "dft", "energy_above_hull_meV_per_atom": 80, "magnetic_order": "none"}, "notes_on_the_results": {"notes": ["The free electrons' plasma energy is 5.40 eV (6.0 along a, 5.0 along b and 5.2 along c). The plasmon is given for light polarised along a, where the crystal conducts best. That polarisation's ε₁ first rises through zero at 1.20 eV, but with an ε₂ of 27 that is too damped to count as a plasmon. The lowest zero that is sharp, or has little loss, is the plasmon at 13.73 eV.", "For light polarised along a, the ε₂ of the transitions between bands is already over 1 at 0.3 eV, the lowest energy that is looked at, so no onset is given. A clear window, in which it stays under 1 just above the plasmon, is looked for only where the plasmon lies under 5 eV.", "At 633 nm, depending on the polarisation, it reflects 68% along a, 67% along b and 71% along c, a contrast of 4 points.", "The absorption of a small sphere of it in water has no strong, clear peak between 0.5 and 5 eV, but rises to 112 μm² per μm³ by 5 eV. The sphere's plasmon needs ε₁ near −3.5 and a small ε₂.", "From 1.21 eV to 1.57 eV, ε₁ is negative for one polarisation and positive for another. But to count as hyperbolic it has to be larger in size than ε₂ in both, and no such range is 0.05 eV wide. Within that stretch it comes nearest at 1.40 eV, where ε is 12 + 39i along a, 5.9 + 39i along b and −16 + 51i along c."]}, "run_times": {"this_property": ["r²SCAN single point with independent-particle optics (8 atoms, 432 k-points, 216-point k-mesh for the optics, 108 bands, k·p interpolation between the k-points): 1.8 min on 4 vCPUs (Intel Xeon)."]}}